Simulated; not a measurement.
{"formula": "C11H12O2", "space_group": "P-1", "property": "electric field gradients and quadrupole couplings", "method": {"name": "r²SCAN+rVV10", "program": "dft", "known_error": "In our tests on 74 crystals, 83 quadrupole couplings of various elements lay typically 10% from the measured ones, and within 25% four times in five, though small ones can be far off."}, "notes": ["The gradients are for atoms at rest. Vzz is the tensor's principal value of largest size. A coupling is the size of eQVzz/h, for the isotope's tabulated quadrupole moment Q (Stone, IAEA, INDC(NDS)-0833, 2021). A site's number counts its element's sites in the structure's order.", "Our tests had no ²H. Where water or a CH₃, NH₃ or NH₄ group turns, a measured coupling is an average, and can be far smaller.", "The remaining notes are on the crystal's structure and ground state.", "In a crystal of molecules, the gap in r²SCAN+rVV10 was typically 35 to 45% narrower than by G₀W₀ in our tests."], "caution": "Some of these results are doubtful; see the notes after them.", "values": {"sites": {"C1": {"Vzz_1e21_V_per_m2": 2.96, "asymmetry": 0.2}, "C2": {"Vzz_1e21_V_per_m2": 3.17, "asymmetry": 0.22}, "C3": {"Vzz_1e21_V_per_m2": 0.73, "asymmetry": 0.65}, "C4": {"Vzz_1e21_V_per_m2": 2.84, "asymmetry": 0.17}, "C5": {"Vzz_1e21_V_per_m2": 2.97, "asymmetry": 0.05}, "C6": {"Vzz_1e21_V_per_m2": -1.65, "asymmetry": 0.99}, "C7": {"Vzz_1e21_V_per_m2": 3.2, "asymmetry": 0.18}, "C8": {"Vzz_1e21_V_per_m2": -0.4, "asymmetry": 0.79}, "C9": {"Vzz_1e21_V_per_m2": 0.67, "asymmetry": 0.47}, "C10": {"Vzz_1e21_V_per_m2": 3.71, "asymmetry": 0.88}, "C11": {"Vzz_1e21_V_per_m2": -0.44, "asymmetry": 0.68}, "H1": {"Vzz_1e21_V_per_m2": 2.69, "asymmetry": 0.02, "isotope": "2H", "quadrupole_coupling_size_MHz": 0.186, "highest_NQR_line_MHz": 0.141}, "H2": {"Vzz_1e21_V_per_m2": 2.77, "asymmetry": 0.04, "isotope": "2H", "quadrupole_coupling_size_MHz": 0.191, "highest_NQR_line_MHz": 0.145}, "H3": {"Vzz_1e21_V_per_m2": 2.85, "asymmetry": 0.06, "isotope": "2H", "quadrupole_coupling_size_MHz": 0.197, "highest_NQR_line_MHz": 0.151}, "H4": {"Vzz_1e21_V_per_m2": 2.81, "asymmetry": 0.06, "isotope": "2H", "quadrupole_coupling_size_MHz": 0.194, "highest_NQR_line_MHz": 0.149}, "H5": {"Vzz_1e21_V_per_m2": 2.72, "asymmetry": 0.01, "isotope": "2H", "quadrupole_coupling_size_MHz": 0.188, "highest_NQR_line_MHz": 0.141}, "H6": {"Vzz_1e21_V_per_m2": 2.74, "asymmetry": 0.03, "isotope": "2H", "quadrupole_coupling_size_MHz": 0.189, "highest_NQR_line_MHz": 0.144}, "H7": {"Vzz_1e21_V_per_m2": 2.76, "asymmetry": 0.01, "isotope": "2H", "quadrupole_coupling_size_MHz": 0.191, "highest_NQR_line_MHz": 0.144}, "H8": {"Vzz_1e21_V_per_m2": 2.75, "asymmetry": 0.01, "isotope": "2H", "quadrupole_coupling_size_MHz": 0.19, "highest_NQR_line_MHz": 0.143}, "H9": {"Vzz_1e21_V_per_m2": 2.91, "asymmetry": 0.06, "isotope": "2H", "quadrupole_coupling_size_MHz": 0.201, "highest_NQR_line_MHz": 0.153}, "H10": {"Vzz_1e21_V_per_m2": 2.7, "asymmetry": 0.03, "isotope": "2H", "quadrupole_coupling_size_MHz": 0.187, "highest_NQR_line_MHz": 0.141}, "H11": {"Vzz_1e21_V_per_m2": 2.77, "asymmetry": 0.02, "isotope": "2H", "quadrupole_coupling_size_MHz": 0.191, "highest_NQR_line_MHz": 0.144}, "H12": {"Vzz_1e21_V_per_m2": 2.25, "asymmetry": 0.17, "isotope": "2H", "quadrupole_coupling_size_MHz": 0.156, "highest_NQR_line_MHz": 0.123}, "O1": {"Vzz_1e21_V_per_m2": -13.3, "asymmetry": 0.39, "Vzz_axis": "at 86° to its shortest bond (to C)", "isotope": "17O", "quadrupole_coupling_size_MHz": 8.22, "highest_NQR_line_MHz": 2.4}, "O2": {"Vzz_1e21_V_per_m2": 12.7, "asymmetry": 0.23, "Vzz_axis": "at 46° to the line to its nearest atom, an H", "isotope": "17O", "quadrupole_coupling_size_MHz": 7.83, "highest_NQR_line_MHz": 2.33}}}, "structure": {"cell": {"a": 7.316, "b": 7.559, "c": 8.355, "alpha": 68.7, "beta": 81.99, "gamma": 76.14}, "sites": [["C", "2i", 0.0033, 0.2386, 0.2614], ["C", "2i", 0.0563, 0.9417, 0.1975], ["C", "2i", 0.0735, 0.4122, 0.2583], ["C", "2i", 0.1166, 0.108, 0.1864], ["C", "2i", 0.1136, 0.0995, 0.7183], ["C", "2i", 0.171, 0.8031, 0.6547], ["C", "2i", 0.2271, 0.9713, 0.6443], ["C", "2i", 0.2868, 0.3863, 0.2286], ["C", "2i", 0.3069, 0.1355, 0.0973], ["C", "2i", 0.3037, 0.67, 0.5792], ["C", "2i", 0.3522, 0.3313, 0.069], ["H", "2i", 0.0058, 0.542, 0.1568], ["H", "2i", 0.0282, 0.4399, 0.3787], ["H", "2i", 0.1465, 0.8431, 0.1379], ["H", "2i", 0.1576, 0.2297, 0.71], ["H", "2i", 0.282, 0.443, 0.9575], ["H", "2i", 0.3169, 0.1096, 0.9754], ["H", "2i", 0.3298, 0.5192, 0.2185], ["H", "2i", 0.3527, 0.2712, 0.3404], ["H", "2i", 0.3612, 0.9994, 0.5796], ["H", "2i", 0.4131, 0.0203, 0.1767], ["H", "2i", 0.5039, 0.3232, 0.0407], ["H", "2i", 0.4778, 0.3497, 0.5746], ["O", "2i", 0.3095, 0.4935, 0.6293], ["O", "2i", 0.4219, 0.7529, 0.4563]], "relaxed_in": "r²SCAN+rVV10", "starting_structure": "a measured one from the Crystallography Open Database"}, "ground_state": {"method": "r²SCAN+rVV10", "program": "dft", "energy_above_hull_meV_per_atom": 117, "magnetic_order": "none"}, "notes_on_the_results": {"notes": ["By Löwdin's projections, O1's p orbital along the axis of Vzz holds 1.80 electrons, and the two across it 1.49 each on average; O2's p orbital along the axis of Vzz holds 1.36 electrons, and the two across it 1.73 each on average. These counts move charge from anions to cations, so they compare only between sites with like neighbours, and to about 0.03 electron. In our tests such counts followed large changes of a gradient, but not always those of about 10%.", "Where the asymmetry is near 1, Vzz's sign and axis say little.", "The remaining notes are on the crystal's structure and ground state.", "Its volume ends 5% smaller than in the measured structure from which it began. The calculation leaves out thermal and zero-point expansion."]}, "run_times": {"this_property": ["r²SCAN+rVV10 single point with electric field gradients (50 atoms, 100 k-points): 23 s on 16 vCPUs (Intel Xeon).", "r²SCAN+rVV10 single point (50 atoms, 100 k-points): 24 s on 16 vCPUs (AMD EPYC).", "Together these used 13 vCPU-minutes."]}}